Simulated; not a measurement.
{"formula": "Sc3Zr3IrTe2", "space_group": "P-62m", "property": "electric field gradients and quadrupole couplings", "method": {"name": "r²SCAN", "program": "dft", "known_error": "These runs use's own PAW data, which differ from the ground state's."}, "notes": ["The gradients are for atoms at rest. Vzz is the tensor's principal value of largest size. A coupling is the size of eQVzz/h, for the isotope's tabulated quadrupole moment Q (Stone, IAEA, INDC(NDS)-0833, 2021).", "Spin–orbit coupling is left out, which can move the gradients at and beside Ir and Te. In our tests it moved some heavy elements' by next to nothing, and Bi's in Bi₂Se₃ by over half."], "caution": "Some of these results are doubtful; see the notes after them.", "values": {"sites": {"Sc": {"Vzz_1e21_V_per_m2": -3.63, "asymmetry": 0.62, "isotope": "45Sc", "quadrupole_coupling_size_MHz": 19.3, "highest_NQR_line_MHz": 3.97}, "Zr": {"Vzz_1e21_V_per_m2": -6.24, "asymmetry": 0.68, "isotope": "91Zr", "quadrupole_coupling_size_MHz": 26.6, "highest_NQR_line_MHz": 7.41}, "Ir": {"Vzz_1e21_V_per_m2": 38.1, "asymmetry": 0.0, "Vzz_axis": "along c", "isotope": "191Ir", "quadrupole_coupling_size_MHz": 752, "highest_NQR_line_MHz": 376}, "Te": {"Vzz_1e21_V_per_m2": -9.9, "asymmetry": 0.0}}}, "structure": {"cell": {"a": 7.872, "c": 3.707}, "sites": [["Sc", "3f", 0.3984, 0, 0], ["Zr", "3g", 0.7537, 0, 0.5], ["Ir", "1a", 0, 0, 0], ["Te", "2d", "1/3", "2/3", 0.5]], "relaxed_in": "r²SCAN", "starting_structure": "a calculated one from the Open Quantum Materials Database"}, "ground_state": {"method": "r²SCAN", "program": "dft", "energy_above_hull_meV_per_atom": 21, "magnetic_order": "none"}, "notes_on_the_results": {"notes": ["By Löwdin's projections in the DFT code, Ir's d orbitals hold 7.92 electrons, and dxy + dx²−y² − (dxz + dyz)/2 − dz² is +0.09, with z along the axis of Vzz. These counts move charge from anions to cations, so they compare only between sites with like neighbours, and to about 0.03 electron. A positive imbalance makes Vzz more positive, but uneven p orbitals, which aren't counted, often outweigh it.", "The gradient at Ir is less sure than the known error says.", "At Sc, Zr and Te, a coarser mesh of k-points may change the gradient by up to a quarter, or by 0.04 × 10²¹ V/m² where it is small."]}, "run_times": {"this_property": ["r²SCAN single point with electric field gradients (9 atoms, 2,662 k-points): 4.0 min on 4 vCPUs (Intel Xeon).", "r²SCAN single point with electric field gradients on a coarser k-mesh as a check (9 atoms, 1,088 k-points): 44 s on 4 vCPUs (Intel Xeon).", "r²SCAN single point (9 atoms, 637 k-points): 28 s on 4 vCPUs (AMD EPYC).", "Together these used 21 vCPU-minutes."]}}